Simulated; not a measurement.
{"formula": "Sc2W3O12", "space_group": "Pbcn", "property": "dielectric response", "method": {"name": "r²SCAN perturbation theory, at 0 K", "program": "dft", "known_error": "In our tests against measurements, in r²SCAN, electronic permittivities under 5, in transition metals' compounds, were typically 10% off (4 crystals), and static ones under 20 were 4% off (85, mostly measured at room temperature)."}, "notes": ["The indices and the reflectance, at normal incidence, hold well below the gap and above the vibrations, and the polarisability is by Clausius and Mossotti's relation. A single permittivity is a mean over directions, and the single index and the reflectance follow from the mean electronic permittivity. The principal indices are listed lowest first, and the birefringence is their spread.", "Tensors have x along a and y in the plane of a and b, and a Born tensor is that of the atom at its site's listed position, with a row for each direction of the field. An element's sites are numbered in the structure's order.", "The listed frequencies are harmonic, at Γ and transverse, with each degenerate set given once. Stability away from Γ wasn't calculated.", "The values leave out spin–orbit coupling.", "The remaining notes are on the crystal's structure and ground state.", "In a wide-gap oxide of Ti, V, Nb, Ta, Mo or W, the gap in r²SCAN is typically 0 to 15% below the measured edge of absorption, by our tests."], "values": {"static_permittivity": 7.55, "electronic_permittivity": 3.01, "ionic_permittivity": 4.54, "refractive_index": 1.73, "principal_refractive_indices": [1.718, 1.738, 1.745], "birefringence": 0.027, "reflectance_below_the_gap": 0.072, "electronic_polarisability_Å3_per_formula_unit": 29.9, "static_permittivity_tensor": [[7.23, 0, 0], [0, 7.67, 0], [0, 0, 7.75]], "electronic_permittivity_tensor": [[2.95, 0, 0], [0, 3.05, 0], [0, 0, 3.02]], "born_charges_e": [{"site": "Sc", "mean": 5.13, "tensor": [[5.0, 0.09, -0.55], [-0.09, 5.23, -0.16], [-0.25, 0.61, 5.17]]}, {"site": "W1", "mean": 4.05, "tensor": [[3.39, 0, 0.25], [0, 4.43, 0], [0.11, 0, 4.34]]}, {"site": "W2", "mean": 4.14, "tensor": [[4.3, -0.2, 0.68], [0.01, 4.1, 0.31], [0.09, 0.48, 4.03]]}, {"site": "O1", "mean": -1.78, "tensor": [[-3.25, -1.09, 0.62], [-1.13, -1.23, 0.22], [0.52, 0.22, -0.85]]}, {"site": "O2", "mean": -1.94, "tensor": [[-1.27, -0.76, -0.89], [-0.95, -1.95, -1.56], [-1.14, -1.59, -2.6]]}, {"site": "O3", "mean": -1.78, "tensor": [[-1.48, -0.93, 0.72], [-1.1, -2.23, 1.14], [0.84, 1.09, -1.63]]}, {"site": "O4", "mean": -1.93, "tensor": [[-0.74, -0.37, 0.21], [-0.22, -3.91, 1.12], [0.12, 1.12, -1.13]]}, {"site": "O5", "mean": -1.85, "tensor": [[-0.81, -0.18, -0.17], [-0.07, -1.05, -0.92], [0.01, -0.99, -3.68]]}, {"site": "O6", "mean": -2.03, "tensor": [[-3.44, 1.28, -1.52], [1.06, -1.19, 0.57], [-1.31, 0.66, -1.46]]}], "infrared_active_frequencies_cm-1": [46, 53, 56, 63, 73, 74, 78, 84, 91, 99, 101, 112, 137, 145, 154, 154, 159, 164, 167, 173, 192, 201, 204, 206, 207, 244, 250, 252, 263, 267, 268, 273, 274, 282, 283, 288, 289, 293, 294, 299, 306, 314, 316, 326, 333, 335, 350, 353, 354, 362, 362, 367, 369, 389, 399, 413, 821, 826, 828, 830, 832, 835, 835, 838, 839, 840, 841, 985, 996, 1006, 1011, 1013, 1015, 1021], "permittivity_that_each_adds": [0.02, 0.1, 0.0, 0.02, 0.01, 0.01, 0.0, 0.0, 0.01, 0.03, 0.02, 0.0, 0.09, 0.03, 0.0, 0.0, 0.01, 0.02, 0.0, 0.04, 0.06, 0.11, 0.0, 0.05, 0.05, 0.05, 0.03, 0.01, 0.12, 0.01, 0.04, 0.05, 0.17, 0.02, 0.66, 0.23, 0.02, 0.06, 0.02, 0.5, 0.0, 0.02, 0.02, 0.4, 0.01, 0.1, 0.03, 0.05, 0.09, 0.03, 0.04, 0.01, 0.0, 0.06, 0.01, 0.01, 0.16, 0.0, 0.01, 0.21, 0.18, 0.09, 0.07, 0.1, 0.1, 0.04, 0.01, 0.01, 0.0, 0.0, 0.0, 0.0, 0.0, 0.0], "other_optical_frequencies_cm-1": [28, 38, 43, 45, 51, 52, 53, 53, 64, 65, 70, 72, 73, 73, 79, 83, 84, 84, 90, 93, 94, 94, 95, 95, 96, 106, 112, 119, 120, 131, 131, 133, 136, 142, 157, 162, 163, 176, 189, 193, 197, 202, 204, 207, 243, 250, 251, 256, 256, 259, 264, 268, 269, 275, 276, 279, 280, 285, 286, 287, 289, 296, 300, 304, 308, 308, 311, 311, 313, 314, 320, 323, 324, 328, 330, 331, 336, 337, 339, 341, 344, 345, 351, 353, 359, 360, 361, 365, 366, 367, 368, 380, 385, 386, 389, 399, 417, 823, 826, 826, 826, 828, 828, 830, 830, 835, 836, 837, 838, 839, 840, 841, 842, 843, 846, 962, 977, 985, 998, 1012, 1013, 1013, 1016, 1021, 1024, 1027, 1031], "highest_polar_longitudinal_frequency_cm-1": 1023}, "structure": {"cell": {"a": 13.365, "b": 9.621, "c": 9.718}, "sites": [["Sc", "8d", 0.119, 0.2493, 0.0342], ["W", "4c", 0, 0.9755, 0.25], ["W", "8d", 0.1444, 0.3959, 0.3809], ["O", "8d", 0.0275, 0.3216, 0.4247], ["O", "8d", 0.0604, 0.1301, 0.8742], ["O", "8d", 0.0904, 0.0828, 0.1689], ["O", "8d", 0.1397, 0.4219, 0.9081], ["O", "8d", 0.1692, 0.3634, 0.2044], ["O", "8d", 0.2392, 0.3212, 0.4853]], "relaxed_in": "r²SCAN", "starting_structure": "a measured one from the Crystallography Open Database"}, "ground_state": {"method": "r²SCAN", "program": "dft", "energy_above_hull_meV_per_atom": 0, "magnetic_order": "none"}, "notes_on_the_results": {"notes": ["Of the 4.54 that the ions add to the mean permittivity, 0.66 comes from the vibration at 283 cm⁻¹ (kinetic energy 54% Sc and 42% O), 0.50 from that at 299 cm⁻¹ (63% O and 36% Sc) and 0.40 from that at 326 cm⁻¹ (73% O and 25% Sc). The lowest vibration that adds 0.1 or more is at 201 cm⁻¹ (75% O and 17% W), and adds 0.11. The polar vibrations' mean frequency, weighted by what each adds and taken over inverse squares, is 213 cm⁻¹. That leaves out those under 53 cm⁻¹, which together add only 0.02.", "The lowest optical vibration's kinetic energy is 74% O and 25% W, and the highest one's 100% O.", "The structure's symmetry forbids piezoelectricity."]}, "run_times": {"this_property": ["r²SCAN DFPT Γ-point phonons, permittivity and Born charges with their ground state (68 atoms, 8 k-points, further k-points of its own for the field's response): 5.4 min on 16 vCPUs (AMD EPYC)."]}}